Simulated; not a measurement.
{"formula": "BaMgF4", "space_group": "Cmc2_1", "property": "Seebeck coefficient against doping and temperature", "of": {"carriers": "electrons"}, "method": {"name": "Boltzmann equation at a constant relaxation time, on HSE06's bands with spin–orbit coupling, as our own script fitted them to its levels and r²SCAN's", "program": "The DFT code and BoltzTraP2 26.3.1"}, "notes": ["BoltzTraP2 interpolated the bands from 104 k-points that symmetry leaves distinct, and misses further points near the edges by about 3 meV.", "Each mass is that of one parabolic band with as many electrons and the same conductivity or Seebeck coefficient.", "The values without an axis are for grains of all orientations side by side.", "While one sign of carrier conducts, the coefficient depends on how the relaxation time changes with energy, and not on its length. The second set of values has scattering in proportion to the density of states, which in doped crystals missed measurements by more, nearly always falling short, and sometimes had the wrong sign.", "The highest power factor is sought among the dopings of 10¹⁷ to 10²¹ per cm³ that give the coefficient the carriers' own sign, and leave the Fermi level within 0.5 eV of the gap.", "Doping only moves the Fermi level in the static crystal's bands, which is crude at 10²¹ per cm³. Phonon drag and polarons are left out, and whether the crystal can be so doped or so heated isn't calculated.", "The remaining notes are on the crystal's structure and ground state.", "The gap of a halide in r²SCAN is typically 25 to 35% too narrow, by our tests."], "caution": "Some of these results are doubtful; see the notes after them.", "values": {"net_doping_per_cm3": [1e+18, 1e+19, 1e+20, 1e+21], "seebeck_coefficient_microvolt_per_K": {"300 K": [-411, -220, -72, null], "600 K": [-502, -306, -130, null], "900 K": [-555, -358, -173, null]}, "seebeck_coefficient_with_scattering_by_density_of_states_microvolt_per_K": {"300 K": [-361, -176, -47, null], "600 K": [-452, -258, -92, null], "900 K": [-504, -308, -128, null]}, "seebeck_coefficient_by_axis_microvolt_per_K": {"a": {"300 K": [-410, -219, -72, null], "600 K": [-501, -305, -129, null], "900 K": [-554, -357, -171, null]}, "b": {"300 K": [-411, -220, -72, null], "600 K": [-502, -306, -131, null], "900 K": [-556, -359, -174, null]}, "c": {"300 K": [-411, -220, -72, null], "600 K": [-502, -306, -130, null], "900 K": [-555, -358, -173, null]}}, "conductivity_over_relaxation_time_1e18_per_ohm_m_s": {"300 K": [0.053, 0.52, 5.0, null], "600 K": [0.051, 0.51, 5.0, null], "900 K": [0.05, 0.5, 4.8, null]}, "conductivity_over_relaxation_time_by_axis_1e18_per_ohm_m_s": {"a": {"300 K": [0.048, 0.48, 4.6, null], "600 K": [0.047, 0.47, 4.5, null], "900 K": [0.045, 0.45, 4.4, null]}, "b": {"300 K": [0.057, 0.57, 5.5, null], "600 K": [0.056, 0.55, 5.4, null], "900 K": [0.054, 0.54, 5.3, null]}, "c": {"300 K": [0.052, 0.52, 5.0, null], "600 K": [0.051, 0.51, 4.9, null], "900 K": [0.05, 0.49, 4.8, null]}}, "fermi_level_above_the_conduction_band_bottom_eV": {"300 K": [-0.06, 0.01, 0.14, null], "600 K": [-0.17, -0.05, 0.13, null], "900 K": [-0.31, -0.12, 0.1, null]}, "conductivity_mass_in_electron_masses": {"300 K": [0.54, 0.54, 0.56, null], "600 K": [0.55, 0.55, 0.57, null], "900 K": [0.57, 0.57, 0.58, null]}, "seebeck_mass_in_electron_masses": {"300 K": [0.53, 0.53, 0.54, null], "600 K": [0.53, 0.53, 0.54, null], "900 K": [0.54, 0.54, 0.54, null]}, "highest_power_factor_over_relaxation_time_1e10_W_per_m_K2_s": {"300 K": 3.0, "600 K": 8.4, "900 K": 15}, "doping_at_that_power_factor_per_cm3": {"300 K": 3e+19, "600 K": 9e+19, "900 K": 2e+20}, "seebeck_coefficient_at_that_power_factor_microvolt_per_K": {"300 K": -131, "600 K": -135, "900 K": -138}, "gap_of_these_bands_eV": 9.28}, "structure": {"cell": {"a": 4.124, "b": 14.477, "c": 5.819}, "sites": [["Ba", "4a", 0, 0.148, 0], ["Mg", "4a", 0, 0.4141, 0.0366], ["F", "4a", 0, 0.079, 0.5453], ["F", "4a", 0, 0.3039, 0.2337], ["F", "4a", 0, 0.333, 0.772], ["F", "4a", 0, 0.4753, 0.3462]], "relaxed_in": "r²SCAN", "starting_structure": "a measured one from the Crystallography Open Database"}, "ground_state": {"method": "r²SCAN", "program": "dft", "energy_above_hull_meV_per_atom": 4, "magnetic_order": "none"}, "notes_on_the_results": {"notes": ["The bands are r²SCAN's, corrected by a fit to HSE06's own levels at 42 k-points. Near the edges the fit misses a point that is left out of it by about 2 meV, on average.", "The bands have a gap of 9.28 eV, against a gap of 8.00 eV in r²SCAN with spin–orbit coupling.", "Within 0.3 eV of their bottom, the conduction bands have minima at Γ (one valley).", "A null Seebeck coefficient at one doping is where the Fermi level would lie over 0.5 eV beyond the gap, which wasn't calculated."], "on_the_method": {"known_error": "In our only tests with gaps over 1 eV in r²SCAN, on three oxides and TiCoSb, whose gaps reach 2.2 eV, it fell short of all 14 measured coefficients, typically by a third."}}, "run_times": {"this_property": ["r²SCAN+SOC single point with band energies, 4 runs (12 atoms, 48 k-points): from 13 s (bands at 12 k-points) to 28 s (bands at 50 k-points) on 16 vCPUs (AMD EPYC), summing to 83 s.", "r²SCAN+SOC single point with band energies (12 atoms, 48 k-points, bands at 4 k-points): 26 s on 4 vCPUs (AMD EPYC).", "Gaussian-process model of a hybrid's correction to the bands, 3 runs: 2 to 3 s each on 4 vCPUs (AMD EPYC), summing to 8 s.", "HSE06+SOC single point with band energies, 2 runs (12 atoms, 36 k-points, light settings): 2.2 min (bands at 12 k-points) and 3.7 min (bands at 18 k-points) on 16 vCPUs (AMD EPYC).", "BoltzTraP2, band interpolation and Boltzmann transport (12 atoms, 32 bands, 104 irreducible k-points): 19 s on 4 vCPUs (AMD EPYC).", "BoltzTraP2, band interpolation and search for valleys (12 atoms, 32 bands, 104 irreducible k-points): 7 s on 4 vCPUs (AMD EPYC).", "Together these used 2.0 vCPU-hours."]}}